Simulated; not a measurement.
{"formula": "Ni4PtZn3", "space_group": "Pmma", "property": "magnetic ground state among collinear orders", "method": {"name": "r²SCAN", "program": "dft", "known_error": "On metals of V to Ni other than oxides and halides in our tests, it told rightly whether a magnet has a net moment or is an antiferromagnet in 82 of 96, made strong magnets' net moments 14% too large on average, and gave moments to 13 of 22 that have no magnetic order. Its competing phases and elements may have used any of our builds. Put on one zero, their energies agreed within 0.13 meV per atom in nine of ten, but about one magnetic run in fifty ended in another state."}, "notes": ["The moments are spins alone, and a site's is that within a sphere whose radius is about 0.4 of its atom's shortest bond.", "A label such as Ni1 counts that element's sites, in the structure's order.", "The values with spin–orbit coupling rest on a further run, with no atom moved and the spins started along c. All the others leave it out.", "Moments that are too large can reverse the polarisation's sign, as they do in iron.", "In our tests r²SCAN made most magnetic metals' net moments too large, a few by over half. A weak moment can be several times too large, and even a large one may not be real."], "caution": "Some of these results are doubtful; see the notes after them.", "values": {"magnetic_order": "ferromagnetic", "kind_of_order_is_decided_in_this_method": false, "net_moment_μB_per_formula_unit": 0.5, "magnetisation_T": 0.06, "site_moments_μB": {"Ni1": 0.09, "Ni2": 0.16, "Pt": 0.07}, "spin_polarisation_at_fermi_level_percent": -25, "with_spin_orbit": {"sizes_of_spin_moments_μB": {"Ni": 0.14}, "net_spin_moment_μB_per_formula_unit": 0.53}, "without_it_on_the_same_k_points": {"sizes_of_spin_moments_μB": {"Ni": 0.16}, "net_spin_moment_μB_per_formula_unit": 0.63}, "list_of_orders": [{"order": "parallel spins", "energy_meV_per_magnetic_atom": 0}, {"order": "no moments", "energy_meV_per_magnetic_atom": 2.5}]}, "structure": {"cell": {"a": 8.354, "b": 5.279, "c": 4.355}, "sites": [["Ni", "4g", 0, 0.2581, 0], ["Ni", "4k", 0.25, 0.2531, 0.3534], ["Pt", "2c", 0, 0, 0.5], ["Zn", "2d", 0, 0.5, 0.5], ["Zn", "2e", 0.25, 0, 0.8677], ["Zn", "2f", 0.25, 0.5, 0.8713]], "relaxed_in": "r²SCAN", "starting_structure": "a calculated one from the Alexandria database"}, "ground_state": {"method": "r²SCAN", "program": "dft", "energy_above_hull_meV_per_atom": 72}, "notes_on_the_results": {"notes": ["By their coarse meshes of k-points, the list's energies can be several meV off.", "The polarisation is averaged over about 0.1 eV, and is negative since it favours the minority spin.", "The magnetic order is undecided, since the lowest states are too close to rank with confidence. One of them has no moments, and the values are for another. DFT often gives a metal weak moments that the real one lacks, so this one's may not be real.", "This is the lowest state found from seven collinear starts. The list's distances and energies, per Ni, are from rougher runs with fewer k-points, on the structure relaxed from parallel spins. With the two compared states relaxed and with the full k-points, the best other state lies 0.7 meV per Ni higher."]}}